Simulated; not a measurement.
{"formula": "La2PN", "space_group": "P2/c", "property": "orbital make-up of the electronic states", "method": {"name": "r²SCAN, with Löwdin's projections of the states", "program": "our DFT code", "known_error": "In our tests on 61 crystals, our DFT code and VASP agreed within 0.05 eV on a centre and 1 point on a share nine times in ten, but another choice of orbitals often changes a share by 10 to 60% of itself, and typically moves a centre by 0.1 eV, or by 0.3 for an early metal's d and 0.7 for a metal's p."}, "notes": ["Our DFT code projects the states on free atoms' orbitals, made orthogonal by Löwdin's method, and our own script averages over energy, so counts and shares are approximate.", "A shell's centre is the mean energy of the middle 80% of its filled states, over all its element's atoms, and its marks are the means around their 10% and 90% points. Its count includes its share of the bonds, so a formally empty shell has one too.", "What a shell has below the lowest energy that is counted, as in the 2s bands of N, O and F, is left out, so its count can be short.", "Energies are from the valence-band top, and states are counted down to −12 eV. A shell may have gaps between its marks, so its centre is a mean and needn't be a level. Weight in a distant band can pull a mark far out, and the centre too.", "The shares of the highest filled and the lowest empty state are means over any states that are degenerate with them. Those within 0.3 eV can differ, since a flatter band nearby can outweigh that state.", "The rest of the states lies in shells that aren't named, such as most elements' outer s, or in no orbital, as between the atoms. Most metals' empty p shells aren't projected on, so their neighbours' counts and shares take in part of that weight.", "The d shell of La is wide enough to take in part of the neighbours' states, so its weight in the filled states can be too high.", "The f shell of La is empty in the free atom, so its count is mixed in from other states, and its weight in the filled states depends much on the projection.", "r²SCAN puts the empty f levels of La too low, so their share of the lowest empty states can be too high."], "values": {"filled_shells": {"La 5d": {"electrons_per_atom": 1.8, "centre_eV": -2.32, "lower_mark_eV": -8.3, "upper_mark_eV": -1.0}, "La 4f": {"electrons_per_atom": 0.2, "centre_eV": -1.46, "lower_mark_eV": -4.9, "upper_mark_eV": -0.5}, "P 3p": {"electrons_per_atom": 3.9, "centre_eV": -1.41, "lower_mark_eV": -2.5, "upper_mark_eV": -0.6}, "N 2p": {"electrons_per_atom": 3.9, "centre_eV": -1.88, "lower_mark_eV": -2.5, "upper_mark_eV": -1.2}}, "shares_within_0.3_eV_of_the_valence_band_top_percent": {"P 3p": 72, "La 4f": 10, "La 5d": 9, "N 2p": 5, "the rest": 5}, "shares_within_0.3_eV_of_the_conduction_band_bottom_percent": {"La 5d": 79, "N 2p": 6, "La 4f": 6, "P 3p": 5, "the rest": 5}, "shares_of_the_highest_filled_state_percent": {"P 3p": 81, "La 4f": 12, "La 5d": 2, "N 2p": 2, "the rest": 4}, "shares_of_the_lowest_empty_state_percent": {"La 5d": 84, "N 2p": 6, "La 4f": 3, "P 3p": 2, "the rest": 5}}, "structure": {"cell": {"a": 5.98, "b": 5.947, "c": 12.394, "beta": 116.85}, "sites": [["La", "4g", 0.0976, 0.2243, 0.1046], ["La", "4g", 0.3191, 0.2343, 0.8548], ["P", "4g", 0.3831, 0.2648, 0.3752], ["N", "4g", 0.0502, 0.1707, 0.6233]], "relaxed_in": "r²SCAN", "starting_structure": "a calculated one from the Alexandria database"}, "ground_state": {"method": "r²SCAN", "program": "our DFT code", "energy_above_hull_meV_per_atom": 100, "magnetic_order": "none"}, "notes_on_the_results": {"notes": ["The remaining notes are on the crystal's structure and ground state.", "At its size, the gap in r²SCAN is typically 20 to 40% too narrow, by our tests, and can be under half the real one."]}, "run_times": {"this_property": ["Our DFT code, r²SCAN single point with density of states (16 atoms, 75 k-points, 500-point k-mesh for the density of states): 41 s on 16 vCPUs (AMD EPYC)."]}}